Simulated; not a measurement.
{"formula": "CmHCl2", "space_group": "R3m", "property": "lattice thermal conductivity", "of": {"temperature_K": 300}, "method": {"name": "the phonons' Boltzmann equation with three-phonon, four-phonon and isotope scattering but none by spins, and wave-like tunnelling between branches, on forces from r²SCAN+rVV10", "program": "The DFT code, phono3py 4.13 and FourPhonon 1.3, with our own scripts for the force constants", "known_error": "In our test of r²SCAN+rVV10 near 300 K on 14 crystals of layers or chains, and none of molecules, it was typically a factor of 1.4 from the measured value, and mostly too high. None of those was a metal or a magnet, or held hydrogen."}, "notes": ["The crystal is taken as perfectly ordered, and any mixing of its elements on one kind of site, as in a solid solution, would usually lower the conductivity, and greatly if their masses differ widely.", "The conductivity is a mean over directions, for the perfect lattice as it is at 0 K, whether or not that survives to this temperature.", "The force constants were fitted to the forces in 108 randomly displaced supercells, with Born charges found by perturbation theory with PBEsol+U, on the crystal as relaxed in that, with a U of 4 eV on Cm.", "Across weak bonds the value is the least sure: in three layered crystals, other random supercells moved it by 11 to 24%, and the ratio of the best direction to the worst by up to 37%.", "The strongest bonds set the cubic forces' share, which says little of a loosely held atom.", "The carriers' medians are weighted by the heat that each mode carries, and that of the free path needn't be the product of the other two. These medians follow whichever modes still carry the heat, so more scattering can raise them.", "The carriers' speed along a direction is only its part that way, and the figures that name no direction are of the mean.", "Branches are counted from the lowest at each wavevector.", "The phonons' mesh has 3,969 wavevectors, and a listed mode's share of the heat is that of all its equivalent wavevectors together. The modes nearest Γ also stand for the longer waves that the mesh misses, so their shares, and those of the lowest frequencies, depend on the mesh.", "The grains' walls are taken to scatter every phonon. The values by axis within one grain include tunnelling.", "Hydrogen's zero-point motion is large, and its effect on the force constants is left out. In our test, r²SCAN gave LiH 1.5 times its measured conductivity, and NaH 3 times a pressed pellet's.", "An element's sites are numbered in the order in which the structure lists them.", "The heat capacity and the diffusivity too are the vibrations' alone.", "Cm is taken as one isotope, and the defects that radioactive decay leaves in a real crystal, which lower its conductivity, are left out.", "Wavevectors q are in the reciprocal axes of the conventional cell.", "The vibrations are calculated without spin–orbit coupling, which can shift them with such heavy atoms.", "We haven't tested the vibrations of any compound of Np, Pu, Am or Cm against measurement.", "The remaining notes are on the crystal's structure and ground state.", "Nearly all the compounds of Cm from which the hull is built are copies of like elements' compounds, so a missing competing phase is likelier than usual.", "The gap of a halide in r²SCAN+rVV10 is typically 25 to 35% too narrow, by our tests.", "With spin–orbit coupling a gap in r²SCAN+rVV10 is usually too narrow, so it needn't be nearer the real one than the gap without.", "r²SCAN+rVV10 can choose the wrong magnetic order, or give one to a crystal that really has none."], "values": {"conductivity_W_per_m_K": 9.1, "conductivity_by_axis_W_per_m_K": {"a": 13, "b": 13, "c": 1.2}, "isotopically_pure_conductivity_W_per_m_K": 9.1, "conductivity_in_100_nm_grains_W_per_m_K": 5.5, "conductivity_by_axis_within_one_100_nm_grain_W_per_m_K": {"a": 8.0, "b": 8.0, "c": 0.62}, "frequency_below_which_heat_is_carried_in_100_nm_grains_cm-1": {"50%": 68, "90%": 115}, "percent_of_heat_by_the_lowest_three_branches_in_100_nm_grains": 97, "lattice_thermal_diffusivity_mm2_per_s": 6.0, "isochoric_heat_capacity_MJ_per_m3_K": 1.52, "heat_carriers": {"median_free_path_nm": 48, "median_speed_km_per_s": 2.4, "median_lifetime_ps": 15, "percent_of_heat_capacity_that_carries_half_the_heat": 3.0}, "heat_carriers_along_the_best_direction": {"median_speed_km_per_s": 2.0, "median_lifetime_ps": 15, "percent_of_heat_capacity_that_carries_half_the_heat": 1.9}, "heat_carriers_along_the_worst_direction": {"median_speed_km_per_s": 1.2, "median_lifetime_ps": 51, "percent_of_heat_capacity_that_carries_half_the_heat": 0.17}, "frequency_below_which_heat_is_carried_cm-1": {"50%": 53, "90%": 107}, "percent_of_heat_by_frequency_cm-1": {"0 to 20": 12, "20 to 40": 26, "40 to 60": 16, "60 to 80": 15, "80 to 100": 17, "100 to 120": 9, "120 to 140": 3, "over 140": 2}, "percent_of_heat_by_branch": {"1": 13, "2": 33, "3": 52, "4": 0, "5": 0, "6": 0, "7 to 12": 2}, "modes_that_carry_the_most_heat": [{"branch": 3, "at": "q = (1/21, 0, 0)", "equivalent_wavevectors": 6, "frequency_cm-1": 20, "speed_km_per_s": 4.1, "lifetime_ps": 180, "percent_of_heat": 4.5}, {"branch": 3, "at": "q = (0, 1/21, 1/3)", "equivalent_wavevectors": 6, "frequency_cm-1": 20, "speed_km_per_s": 3.8, "lifetime_ps": 140, "percent_of_heat": 3.0}, {"branch": 2, "at": "q = (1/21, 0, 0)", "equivalent_wavevectors": 6, "frequency_cm-1": 12, "speed_km_per_s": 2.5, "lifetime_ps": 190, "percent_of_heat": 1.8}, {"branch": 3, "at": "q = (1/21, 0, 1/3)", "equivalent_wavevectors": 6, "frequency_cm-1": 21, "speed_km_per_s": 3.8, "lifetime_ps": 77, "percent_of_heat": 1.7}, {"branch": 3, "at": "q = (1/21, 1/21, 1/3)", "equivalent_wavevectors": 12, "frequency_cm-1": 34, "speed_km_per_s": 3.9, "lifetime_ps": 41, "percent_of_heat": 1.5}, {"branch": 2, "at": "q = (1/21, 0, 1/3)", "equivalent_wavevectors": 6, "frequency_cm-1": 13, "speed_km_per_s": 2.3, "lifetime_ps": 150, "percent_of_heat": 1.2}, {"branch": 3, "at": "q = (1/21, 1/21, 0)", "equivalent_wavevectors": 6, "frequency_cm-1": 34, "speed_km_per_s": 4.0, "lifetime_ps": 52, "percent_of_heat": 1.0}, {"branch": 3, "at": "q = (1/21, 1/21, 2/3)", "equivalent_wavevectors": 12, "frequency_cm-1": 36, "speed_km_per_s": 3.6, "lifetime_ps": 30, "percent_of_heat": 0.8}], "heat_capacity_weighted_anharmonic_linewidth_percent_of_frequency": 1.5, "cubic_forces_at_classical_thermal_displacements_percent_of_harmonic": 18, "four_phonon_percent_of_heat_carrying_phonons_scattering": 5, "tunnelling_percent_of_conductivity": 0}, "structure": {"cell": {"a": 3.836, "c": 19.445}, "sites": [["Cm", "3a", 0, 0, 0], ["H", "3a", 0, 0, 0.3334], ["Cl", "3a", 0, 0, 0.5752], ["Cl", "3a", 0, 0, 0.7581]], "relaxed_in": "r²SCAN+rVV10", "starting_structure": "a guess, made by putting other elements into another crystal's structure, with its cell estimated from like compounds, by learned potentials and a fit to DFT's volumes"}, "ground_state": {"method": "r²SCAN+rVV10", "program": "dft", "energy_above_hull_meV_per_atom": 0, "magnetic_order": "antiferromagnetic"}, "notes_on_the_results": {"notes": ["The forces are those of the antiferromagnetic state that was calculated, at 0 K. Its spins then have less symmetry than the crystal, so the fit averages the force constants over their domains, and misses the harmonic forces by 0.7%. Heat that the spins carry is left out, and so is their scattering of phonons. That scattering would lower the lattice's part, above all where the spins are disordered. In our test at 300 K, MnF₂, MnO and MnTe, and NiO and Fe₂O₃ with a U, came out at 0.7 to 1.4 times their measured conductivities, but Cr₂O₃ at 3.4 times.", "The conductivity would be 10% lower in the relaxation-time approximation.", "Our own correction for the longest sound waves, which phono3py's mesh samples poorly, gives 6% of the conductivity.", "No value is given without four-phonon scattering, since it came out over three times as high or unphysical, as can happen where a mode has almost no three-phonon decay on the mesh.", "By the fitted force constants, the lowest optical mode at Γ is 158 cm⁻¹, moving the atoms mostly perpendicular to c, with 100% of its kinetic energy on Cl (57% on Cl1 and 43% on Cl2); and the lowest mode of the waves that double the cell, at q = (0, 0, 3/2), is 18 cm⁻¹, moving the atoms mostly perpendicular to c, with 80% of its kinetic energy on Cm and 20% on Cl. Under 40 cm⁻¹ the fit can be off by tens of cm⁻¹, and can hide a weak instability. A mode can be low because its atoms are heavy, so these shares needn't show which atom is held most loosely.", "A separate calculation of its harmonic spectrum, by frozen waves, found no imaginary mode at its own wavevectors."]}, "run_times": {"this_property": ["Drawing of randomly displaced supercells: 1 s on 4 vCPUs (AMD EPYC).", "r²SCAN+rVV10 single point, 106 runs (spin-polarised): from 33 s (24 atoms, 2×2×2 k-mesh) to 3.0 min (40 atoms, 2×2×2 k-mesh) on 16 vCPUs, summing to 2.6 h.", "r²SCAN+rVV10 single point, 6 runs (32 atoms, 4 k-points, spin-polarised): 2.6 to 2.9 min each on 4 vCPUs (Intel Xeon), summing to 17 min.", "PBEsol+U single point (8 atoms, 72 k-points, spin-polarised): 13 s on 4 vCPUs (Intel Xeon).", "PBEsol+U relaxation, 2 runs (8 atoms, spin-polarised): 19 s (60 k-points, 2 steps) and 1.8 min (72 k-points, 14 steps) on 4 vCPUs (Intel Xeon).", "PBEsol+U relaxation (8 atoms, 240 k-points, spin-polarised, 2 steps): 21 s on 16 vCPUs (Intel Xeon).", "PBEsol+U single point with band energies (8 atoms, 240 k-points, bands at 102 k-points, spin-polarised): 28 s on 16 vCPUs (Intel Xeon).", "PBEsol+U single point with band energies, 2 runs (8 atoms, 240 k-points, spin-polarised): 33 s (bands at 5 k-points) and 38 s (bands at 11 k-points) on 4 vCPUs (Intel Xeon).", "PBEsol+U DFPT permittivity and Born charges with their ground state (8 atoms, 60 k-points, 120-point k-mesh for the field's response in a reduced basis, 288-point k-mesh for the sum of the electric susceptibility, spin-polarised): 2.1 min on 16 vCPUs (Intel Xeon).", "phono3py and FourPhonon, phonon Boltzmann transport with three-phonon scattering and randomly sampled four-phonon processes, after a fit of force constants to given forces (4 atoms, 3,969 three-phonon q-points): 3.0 min on 16 vCPUs (AMD EPYC).", "Together these used 44 vCPU-hours."]}}